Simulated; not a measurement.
{"formula": "La2Co3", "space_group": "Immm", "property": "electric field gradients and quadrupole couplings", "method": {"name": "r²SCAN", "program": "dft", "known_error": "In our tests on 74 crystals, none a known magnet or with a U, 83 quadrupole couplings lay typically 10% from the measured ones, but small ones can be far off, and in four salts with nearly degenerate d orbitals Fe's Mössbauer splittings were mostly 1.6 to 3 times too large."}, "notes": ["The gradients are for atoms at rest. Vzz is the tensor's principal value of largest size. A coupling is the size of eQVzz/h, for the isotope's tabulated quadrupole moment Q (Stone, IAEA, INDC(NDS)-0833, 2021). A site's number counts its element's sites in the structure's order.", "The gradients are those of the magnetic state, whose order, uneven filling of the orbitals or slight distortion can give a site a gradient or an asymmetry that the structure's symmetry forbids. Where it makes a site's atoms differ, the largest is given. An NQR line leaves out the hyperfine field of that order, which would split it.", "The remaining notes are on the crystal's structure and ground state.", "r²SCAN puts the magnetic metals Cr, Fe and Co too low in energy beside many of their compounds, so one that has been made can seem unstable, most of all where that element is among its competing phases.", "r²SCAN can give a metal moments that are too large, or that the real one lacks, and can choose the wrong order."], "caution": "Some of these results are doubtful; see the notes after them.", "structure": {"cell": {"a": 4.333, "b": 4.781, "c": 9.59}, "sites": [["La", "4i", 0, 0, 0.3152], ["Co", "2b", 0, 0.5, 0.5], ["Co", "4g", 0, 0.2514, 0]], "relaxed_in": "r²SCAN", "starting_structure": "a calculated one from the Alexandria database"}, "values": {"sites": {"La": {"Vzz_1e21_V_per_m2": -12.2, "asymmetry": 0.89, "isotope": "139La", "quadrupole_coupling_size_MHz": 60.8, "highest_NQR_line_MHz": 11.9}, "Co1": {"Vzz_1e21_V_per_m2": -4.57, "asymmetry": 0.74, "Vzz_axis": "along a", "isotope": "59Co", "quadrupole_coupling_size_MHz": 46.4, "highest_NQR_line_MHz": 9.36}, "Co2": {"Vzz_1e21_V_per_m2": -1.63, "asymmetry": 0.18, "Vzz_axis": "along a", "isotope": "59Co", "quadrupole_coupling_size_MHz": 16.6, "highest_NQR_line_MHz": 3.54}}}, "ground_state": {"method": "r²SCAN", "program": "dft", "energy_above_hull_meV_per_atom": 38, "magnetic_order": "antiferromagnetic"}, "notes_on_the_results": {"notes": ["By Löwdin's projections, Co1's d orbitals hold 7.75 electrons, and dxy + dx²−y² − (dxz + dyz)/2 − dz² is +0.07, with z along the axis of Vzz; Co2's d orbitals hold 7.77 electrons, and dxy + dx²−y² − (dxz + dyz)/2 − dz² is −0.04, with z along the axis of Vzz. These counts move charge from anions to cations, so they compare only between sites with like neighbours, and to about 0.03 electron. A positive imbalance makes Vzz more positive, but uneven p orbitals, which aren't counted, often outweigh it.", "At La, a coarser mesh of k-points may change the gradient by up to a quarter, or by 0.04 × 10²¹ V/m² where it is small.", "Where the asymmetry is near 1, Vzz's sign and axis say little."]}, "run_times": {"this_property": ["r²SCAN single point with electric field gradients, 2 runs (10 atoms, spin-polarised): 52 s (990 k-points) and 83 s (1,872 k-points) on 16 vCPUs (Intel Xeon).", "r²SCAN single point (10 atoms, 448 k-points, spin-polarised): 20 s on 16 vCPUs (AMD EPYC).", "Together these used 41 vCPU-minutes."]}}